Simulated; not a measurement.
{"material": "amorphous Fe₇₀P₁₈Si₇B₅", "nominal_atomic_percent": {"B": 5.0, "Fe": 70.0, "P": 18.0, "Si": 7.0}, "how_its_cells_were_made": "The learned potential PET-OMat-S 1.0 cooled 4 melts of about 100 atoms (starting temperature 2300 to 2400 K) at 63 to 66 K/ps, with its pressure corrected to DFT's, to 45% of their starting temperature, and then to 300 K in a few ps. VASP, in r²SCAN at one k-point, with collinear spin from a ferromagnetic start, then relaxed each glass's atoms and volume at 0 K. So fast a quench leaves more disorder than a real glass has, and the composition may really crystallise or unmix.", "cell": "Number 2 of 4. One cell's values scatter about the glass's.", "atoms_in_the_cell": {"B": 5, "Fe": 72, "P": 19, "Si": 7}, "structure": {"method": "A learned potential's quench, relaxed in r²SCAN by VASP.", "cubic_cell_side_angstrom": 10.559, "positions_angstrom": {"B": [[3.97, 10.43, 6.34], [2.28, 6.84, 0.22], [8.75, 4.29, 3.99], [3.33, 3.91, 1.3], [0.61, 1.77, 9.94]], "Fe": [[3.79, 2.78, 9.32], [6.94, 8.31, 9.5], [8.29, 0.9, 6.72], [10.48, 9.94, 6.24], [9.99, 3.49, 9.42], [4.71, 3.77, 5.66], [10.0, 7.75, 7.39], [0.59, 1.16, 3.87], [10.0, 7.85, 9.84], [3.48, 4.73, 7.8], [7.64, 4.48, 8.47], [4.52, 1.19, 4.55], [6.67, 3.34, 3.25], [3.17, 1.89, 1.1], [9.44, 5.57, 5.59], [8.92, 9.76, 8.66], [6.71, 9.55, 1.82], [2.15, 8.79, 10.26], [1.31, 5.43, 6.51], [10.3, 1.09, 8.27], [0.87, 6.55, 4.26], [8.2, 8.65, 3.71], [5.93, 6.81, 5.64], [9.56, 10.48, 2.23], [1.54, 3.34, 2.63], [2.36, 0.65, 9.59], [7.17, 4.53, 5.72], [7.72, 5.96, 3.43], [2.38, 2.53, 5.28], [9.4, 3.5, 7.06], [9.9, 5.64, 8.29], [7.03, 0.61, 3.83], [5.14, 1.06, 2.16], [6.07, 2.67, 7.59], [5.7, 7.57, 3.18], [6.85, 0.45, 10.23], [1.75, 3.42, 10.53], [4.17, 7.4, 9.42], [8.61, 2.56, 4.99], [4.65, 0.53, 8.22], [0.95, 7.74, 1.65], [2.04, 10.03, 1.97], [4.37, 9.64, 0.41], [10.21, 5.16, 2.74], [9.11, 1.34, 0.03], [7.96, 8.93, 6.38], [2.44, 10.29, 4.67], [2.29, 5.58, 2.05], [7.81, 3.38, 0.2], [1.69, 8.15, 6.1], [2.06, 0.52, 6.94], [0.78, 1.45, 1.39], [4.04, 3.49, 3.21], [5.65, 5.94, 7.85], [3.54, 5.27, 10.33], [5.36, 3.3, 0.87], [0.51, 5.76, 0.15], [7.82, 7.39, 1.24], [0.22, 10.16, 10.55], [5.56, 8.47, 7.36], [4.87, 5.45, 1.95], [3.47, 7.71, 1.69], [3.23, 9.13, 7.93], [0.29, 9.09, 3.76], [9.34, 2.57, 2.73], [3.56, 6.39, 4.3], [1.76, 7.02, 8.54], [5.94, 0.1, 6.13], [0.17, 3.76, 4.73], [1.48, 2.75, 7.98], [6.35, 5.78, 10.36], [4.14, 8.72, 5.25]], "P": [[9.71, 7.86, 5.22], [6.36, 8.99, 4.81], [7.09, 4.92, 1.62], [5.42, 4.19, 9.23], [5.56, 5.29, 4.09], [9.56, 7.29, 2.57], [8.2, 2.2, 8.68], [2.22, 4.64, 4.36], [6.79, 10.23, 8.09], [2.37, 8.18, 3.63], [8.58, 9.5, 0.37], [2.74, 1.44, 3.18], [1.38, 4.8, 8.81], [4.79, 1.21, 10.35], [10.29, 3.68, 1.04], [3.64, 2.33, 7.18], [8.35, 6.31, 9.73], [5.55, 7.57, 0.84], [6.45, 2.16, 5.41]], "Si": [[4.46, 9.59, 3.0], [0.88, 9.41, 8.35], [0.15, 1.79, 6.09], [3.67, 6.92, 6.87], [7.43, 1.52, 1.74], [7.84, 6.55, 7.13], [9.15, 0.2, 4.55]]}}, "density": {"method": "The volume that VASP's r²SCAN gave after the learned potential's quench.", "known_error": "Against 31 measured amorphous metals it was 3% high on average, and its root-mean-square error in a change was 9%.", "g_per_cm3": 6.86}}